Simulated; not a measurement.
{"step": "H2* + Cl* → HCl* + H*", "face": "Mo₃Si(110)", "about": "Part of a network of reactions for the thermal atomic layer deposition of Mo3Si on itself. The slab was cut from the crystal at rev-vdW-DF2's lattice (a = 4.891 Å), and is 6.7 Å thick, with its lowest 44% of atoms held and Si outermost. In rev-vdW-DF2 it had the lowest surface energy of 15 endings of 5 low-index faces that aren't polar, each in its smallest cell, at chemical potentials midway between those of the film's equilibria with its two neighbouring solids. In rev-vdW-DF2's tests of this slab with Cl, CO and an adatom, a finer k-mesh than the energies' moved an energy of adsorption by up to 0.008 eV (0.5%), a wider cell (where the site was the same) by 0.005 eV (0.3%), and more held layers by 0.05 eV (3.1%), where the percentages are of those energies' mean size.", "method": "Plane-wave PAW DFT in our DFT code. rev-vdW-DF2 made the structures and vibrations, from starts that learned potentials proposed, and r²SCAN+rVV10, optB88-vdW and RPBE are single points on those structures. optB88-vdW is close kin to rev-vdW-DF2, so their agreement shows little, and RPBE has no dispersion, so it binds large fragments too weakly. A star marks what is adsorbed. Each fragment is alone in its cell on a clean face, where a film that grows is crowded and rough. Energies are electronic, with no zero-point energy unless they say so. The slab is Mo48Si24, with its lowest 32 atoms held, in a cell of 1.35 nm² by 25 Å, with a dipole correction. Its k-mesh is 2×2 shifted for structures and 3×3 shifted for energies, which are extrapolated from a Gaussian smearing of 0.2 eV. Each energy had a search for lower electronic states. rev-vdW-DF2's also tested for a magnet, and the other methods have spin only where it found one. Wavenumbers are with the slab held still, so by the reduced mass the stretch of a bond to one of its atoms is too low, by up to about half where that atom is much the lighter. Reactants and products are each at their lowest found, and apart, from runs that aren't among those timed here. For a metal complex that any cycle doses, a whole silane, H2, O2, O3 and N2O, that is only among the forms in which it lands from the gas. Atoms count as bonded within 1.22 times the sum of their covalent radii plus 0.1 Å, and hollows of different stacking aren't told apart.", "search": "The learned potential PET-MAD began 18 scans and 40 guesses with the bonds half made, and refined the lowest, which it also tried at 24 other places. Another learned potential climbed from 32 copies of the lowest tops. DFT tried 3 of the lowest paths, and a lower one may exist. Moves between sites and conformers are taken to be faster than the step. One calculator jumped between all these structures, which is the likely cause of any warning on its trajectory's energy.", "known_errors": ["Against 15 barriers of small molecules on Ru, Rh, Ir and NiAl, derived from measurements (three are those of functionals that match molecular beams, one of them RPBE), the mean absolute error was 0.41 eV (46% of the mean size) in rev-vdW-DF2, 0.50 (55%) in r²SCAN+rVV10, 0.35 (39%) in optB88-vdW and 0.16 (18%) in RPBE. On average rev-vdW-DF2 put the 7 from the gas 0.56 eV (77%) too low, the 5 splittings on the surface 0.29 eV (31%) too low and the 3 recombinations 0.28 eV (22%) too high. In rev-vdW-DF2, 29 differences between them of over 0.2 eV (0.87 on average) were 58% off, and 86% had the right sign. So rev-vdW-DF2 missed our pass mark (0.2 eV and 25%, with differences under 50% off and 85% right in sign). RPBE met it. Trends between faces are barely tested. No measured case had a halogen, a precursor or a large ligand, or was on Mo or a silicide.", "A random 162 steps were searched again on PET-MAD alone, about three times as hard and from another seed. In rev-vdW-DF2 its top was over 0.1 eV lower (about 14% of a typical barrier) in 24, and that much higher in 11. Only 10 of the lower ones were converged saddles that lead to the products, and those were at most 0.5 eV lower.", "As a test of the program alone, VASP made r²SCAN+rVV10 single points on the same structures for 1099 steps of smaller fragments without spin. Its barriers differed from our DFT code's by a mean 0.004 eV (0.6% of their mean size), and by at most 0.03."], "outcome": "The top is a saddle that was converged on DFT's forces, with a negative curvature along its mode. DFT relaxations from its two sides gave the structures before and after it. Those could stop at 0.05 eV/Å, so either may be a shelf and no true minimum.", "top_above_the_reactants_eV": {"rev-vdW-DF2": 1.01, "r²SCAN+rVV10": 1.12, "optB88-vdW": 0.99, "RPBE": 0.91, "range": "0.21 eV, 21% of their mean size (0.13 eV without RPBE)"}, "reaction_energy_eV": {"rev-vdW-DF2": 1.06, "r²SCAN+rVV10": 1.06, "optB88-vdW": 1.11, "RPBE": 1.02, "range": "0.09 eV, 8% of their mean size (0.05 eV without RPBE)", "signs": "agree"}, "rates": {"about": "By transition-state theory, at kT/h over the highest in free energy of the top and the two sides, with no tunnelling, diffusion or count of equivalent paths. Where two fragments meet, a constant is per site, and is to be multiplied by both coverages. The adsorbate's atoms vibrate harmonically on a rigid slab, with imaginary modes and those under 50 cm⁻¹ raised to that, which understates the entropy of what is loosely bound.", "°C": [200, 300, 400], "forward": {"rev-vdW-DF2_zero_point_change_to_the_top_eV": -0.11, "rev-vdW-DF2_prefactor_over_the_top_at_300_°C_per_s": "7.6e+12", "log10_rate_constant_per_s": {"rev-vdW-DF2": [2.7, 4.7, 6.1], "r²SCAN+rVV10": [2.1, 4.0, 5.3], "optB88-vdW": [2.3, 4.3, 5.8], "RPBE": [3.2, 5.1, 6.5], "range": [1.1, 1.1, 1.2], "range_without_RPBE": [0.6, 0.7, 0.8]}}, "backward": {"rev-vdW-DF2_zero_point_change_to_the_top_eV": -0.08, "rev-vdW-DF2_prefactor_over_the_top_at_300_°C_per_s": "1.5e+12", "log10_rate_constant_per_s": {"rev-vdW-DF2": [13.0, 13.1, 13.1], "r²SCAN+rVV10": [12.3, 12.3, 12.3], "optB88-vdW": [13.0, 13.1, 13.1], "RPBE": [13.0, 13.1, 13.1], "range": [0.7, 0.8, 0.8], "range_without_RPBE": [0.7, 0.8, 0.8]}}}, "in_rev-vdW-DF2": {"apart": {"H2*": "H to 1 Mo (×2)", "Cl*": "Cl to 1 Mo and 1 Si", "HCl*": "no bond to the slab", "H*": "H to 3 Mo"}, "along_the_path": {"before": {"eV_against_the_top_on_the_structures_mesh": -0.95, "parting_H1–H2_Å": 0.83, "forming_H1–Cl3_Å": 3.4, "bonded": "H to 1 Mo (×2); Cl to 1 Si"}, "top": {"eV_against_the_top_on_the_structures_mesh": 0.0, "parting_H1–H2_Å": 1.17, "forming_H1–Cl3_Å": 1.47, "bonded": "H to 1 Mo"}, "after": {"eV_against_the_top_on_the_structures_mesh": -0.04, "parting_H1–H2_Å": 1.54, "forming_H1–Cl3_Å": 1.34, "bonded": "H to 1 Mo"}}, "at_the_top": {"bonds_to_the_slab_Å": {"H2–Mo(s)": [1.81]}, "own_bonds_Å": {"H1–Cl3": 1.47}, "bader_charge_e": -0.47, "bader_charges_e": {"H1": 0.32, "H2": -0.34, "Cl3": -0.45}, "work_function_eV": {"clean": 4.7, "with_it": 5.0}, "d_band_centre_of_the_bonded_atoms_when_clean_eV": -0.28, "largest_move_of_a_slab_atom_Å": 0.18, "wavenumbers_cm-1": "306i 50 93 304 471 724 779 1031 1632", "structure_Å": "H1 0.00 0.00 1.70; H2 -0.64 -0.90 1.31; Cl3 0.75 1.06 2.39; Mo(s) -0.79 -1.12 -0.48"}}, "notes": ["In rev-vdW-DF2, optB88-vdW, RPBE the top lies below the reactants or the products, so the barrier is only the rise to the higher of those."], "run_times": ["a search for a fragment's poses with the learned potential PET-MAD (74 atoms): 199 s on 16 vCPUs (AMD EPYC).", "a search for a step's saddles with the learned potential PET-MAD (75 atoms): 1,603 s on 16 vCPUs (AMD EPYC).", "rev-vdW-DF2 search for a saddle and its ends in our DFT code, with the learned potential PET-MAD choosing the steps, 2 runs (75 atoms): 165 to 842 s each on 16 vCPUs (AMD EPYC).", "rev-vdW-DF2 relaxation of a slab in our DFT code (72 atoms): 31 s on 16 vCPUs (AMD EPYC).", "rev-vdW-DF2 single point on a slab in our DFT code, with a search for lower electronic states, 3 runs (72 to 75 atoms): 15 to 397 s each on 16 vCPUs (AMD EPYC).", "r²SCAN+rVV10 single point on a slab in our DFT code, with a search for lower electronic states, 2 runs (72 to 75 atoms): 108 to 180 s each on 16 vCPUs (AMD EPYC).", "optB88-vdW single point on a slab in our DFT code, with a search for lower electronic states, 2 runs (72 to 75 atoms): 43 to 85 s each on 16 vCPUs (AMD EPYC, Intel Xeon).", "RPBE single point on a slab in our DFT code, with a search for lower electronic states, 2 runs (72 to 75 atoms): 35 to 61 s each on 16 vCPUs (AMD EPYC).", "searches for saddles and their ends with a learned potential, and not DFT (75 atoms): 22 s on one shared H100.", "rev-vdW-DF2 force constants of an adsorbate by finite differences in our DFT code (75 atoms): 382 s on 16 vCPUs (AMD EPYC)."]}